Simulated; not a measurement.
{"formula": "Fr2CeAg2Te4", "space_group": "C2/m", "property": "refractive index and optical absorption", "method": {"name": "r²SCAN+rVV10 by independent particles, moved to HSE06's gap, without excitons, local fields, phonons or spin–orbit coupling", "program": "dft", "known_error": "In our tests on 54 crystals with direct gaps over 1.2 eV, it missed the refractive index measured below the gap by 3% on average, while Abbe numbers were about a quarter too high, and absorption near the edge was often only half the measured."}, "notes": ["The onsets share the error of HSE06's gap. In our three tests on gaps that end in an empty f level, HSE06 without spin–orbit coupling lay 0 to 1.1 eV above the measured optical gap.", "Coordinates of k are in the reciprocal axes of the conventional cell.", "The remaining notes are on the crystal's structure and ground state.", "Nearly all the compounds of Fr from which the hull is built are copies of like elements' compounds, so a missing competing phase is likelier than usual.", "r²SCAN leaves the 4f electron of trivalent Ce at the Fermi level, which can make an insulator a metal. A partly filled 4f shell has several states in r²SCAN, and a calculation can end in one that is up to 0.1 eV per atom above the lowest.", "The ground state's two gaps alone don't show whether spin–orbit coupling has inverted the bands.", "r²SCAN+rVV10 puts Cu's and Ag's filled d levels too high, so such a compound's gap is typically 0.6 to 1.1 eV too narrow, and can close."], "caution": "Some of these results are doubtful; see the notes after them.", "values": {"refractive_index_at_long_wavelengths": 2.77, "electronic_permittivity": 7.66, "refractive_index_at_589_nm": 2.78, "refractive_index_at_589_nm_by_polarisation": {"nearly perpendicular to the bc plane": 2.8, "at 9° from c": 2.8, "along b": 2.96}, "birefringence_at_long_wavelengths": 0.437, "birefringence_at_589_nm": 0.159, "abbe_number": null, "onset_of_direct_absorption_at_1_per_μm_eV": 1.1, "onset_above_band_gap_eV": 0.36, "onset_of_direct_absorption_at_10_per_μm_eV": 1.64, "direct_absorption_at_589_nm_per_μm": 23, "efficiency_of_an_ideal_solar_cell_0.5_μm_thick_by_direct_absorption_percent": 16.8}, "structure": {"cell": {"a": 16.531, "b": 4.569, "c": 9.057, "beta": 108.02}, "sites": [["Fr", "4i", 0.136, 0, 0.5668], ["Ag", "4i", 0.3193, 0, 0.0164], ["Ce", "2a", 0, 0, 0], ["Te", "4i", 0.1922, 0, 0.1751], ["Te", "4i", 0.4855, 0, 0.2258]], "relaxed_in": "r²SCAN+rVV10", "starting_structure": "a guess, made by putting other elements into another crystal's structure, with its cell estimated from like compounds, by learned potentials and a fit to DFT's volumes"}, "ground_state": {"method": "r²SCAN+rVV10", "program": "dft", "energy_above_hull_meV_per_atom": 0, "magnetic_order": "none"}, "notes_on_the_results": {"notes": ["Every transition is moved up by 0.79 eV, which makes the least direct gap 1.06 eV, as in HSE06. The band gap in HSE06 is 0.75 eV, and without phonons nothing is absorbed between the two.", "The transition across r²SCAN+rVV10's least direct gap, at the zone-boundary point k = (0, 0, 0.5), is forbidden or nearly so: its Kane energy 2|p|²/m is under 0.01 eV. The first transition at that point whose mean Kane energy is 1 eV or more lies 2.72 eV higher.", "Some polarisation reaches 1 per μm at 1.07 eV, and at 1.51 eV all of them do, a spread of 0.44 eV. The first polarisation lies along b and the last nearly perpendicular to the ab plane, 90° apart. In between, the strongest absorption falls back to 0.91 per μm, at 1.34 eV.", "Up to 8 eV, the mean ε₂, smoothed by 0.1 eV, has peaks of 5.6 at 2.1 eV, 7.1 at 3.8 eV and 7.5 at 5.7 eV.", "Light of 589 nm lies above the direct gap, so the index there is the real part of a complex one, which we haven't tested and which can change fast with the wavelength. The mean index doesn't rise from 656 nm to 486, where it is 3.19 and 2.55, so it has no Abbe number.", "Sunlight (AM1.5G) offers 57.9 mA/cm² above the band gap of 0.75 eV, of which a film 500 nm thick on a mirror, with no reflection at its front, absorbs 40.0 by direct transitions. With only the radiative loss of a perfect absorber with that gap, a film's efficiency would be 16.8%. With so indirect a gap a real film also absorbs with a phonon's help, as silicon does, and could be far more efficient. That is as uncertain as the absorption near the edge.", "The shift exceeds the gap that it corrects, so the strength of the absorption near the edge is uncertain. If p, d or f levels of Te form a band edge, spin–orbit coupling mixes them, which can brighten a weak or forbidden transition, though not one that parity forbids, and can shrink the spread between polarisations. r²SCAN+rVV10 misplaces the f levels of Ce, so the transitions from or to them are unreliable.", "Spin–orbit coupling, which is left out, narrows the least direct gap by 0.16 eV, and may move the onsets by as much.", "The remaining notes are on the crystal's structure and ground state.", "Its Ce comes out tetravalent, with no moment, which is doubtful in a compound without N, O, F or Cl: in our tests Ce was trivalent in all 30 such compounds that had a gap and a measured structure, though most of their formulas ask for that. So the real crystal, if it exists, may have moments on Ce, and then a narrower gap or none, whatever the method's usual error."]}, "run_times": {"this_property": ["HSE06 single point with band energies (9 atoms, 60 k-points, bands at 5 k-points): 12 min on 32 vCPUs (Intel Xeon).", "HSE06 single point (9 atoms, 60 k-points): 3.9 min on 16 vCPUs (AMD EPYC).", "r²SCAN+rVV10 single point with independent-particle optics, 2 runs (9 atoms, 108 k-points): 3.3 min (1 k-point for the optics, 25 empty bands) and 46 min (68 empty bands, k·p interpolation between the k-points) on 4 vCPUs (Intel Xeon).", "Together these used 11 vCPU-hours."]}}